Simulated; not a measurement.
{"formula": "Sr2CaP2", "space_group": "Ibam", "property": "band gap", "method": {"name": "HSE06, without phonons or spin–orbit coupling, but for the values that name the coupling", "program": "dft", "known_error": "In our tests on 150 semiconductors to which it gave 1 to 4 eV, HSE06 missed the measured gap by 0.3 eV on average, and was up to about 1 eV too narrow in ionic ones."}, "notes": ["Coordinates of k are in the reciprocal axes of the conventional cell."], "structure": {"cell": {"a": 7.665, "b": 11.888, "c": 6.544}, "sites": [["Sr", "8j", 0.1401, 0.3535, 0], ["Ca", "4a", 0, 0, 0.25], ["P", "8j", 0.2471, 0.1105, 0]], "relaxed_in": "r²SCAN+rVV10", "starting_structure": "a calculated one from the Alexandria database"}, "values": {"band_gap_eV": 1.96, "gap_type": "direct", "valence_top_at": "zone-boundary point k = (0, 1, 0)", "conduction_bottom_at": "zone-boundary point k = (0, 1, 0)", "least_direct_gap_eV": 1.96, "band_gap_with_spin_orbit_eV": 1.96}, "ground_state": {"method": "r²SCAN+rVV10", "program": "dft", "energy_above_hull_meV_per_atom": 49, "band_gap_eV": 1.55, "magnetic_order": "none"}, "notes_on_the_results": {"notes": ["Spin–orbit coupling doesn't change the gap in r²SCAN on this structure, and so is taken not to change HSE06's."]}, "run_times": {"this_property": ["HSE06 single point with band energies (10 atoms, 32 k-points, bands at 4 k-points): 13 s on 16 vCPUs (AMD EPYC).", "r²SCAN single point, 2 runs (10 atoms): 6 s (32 k-points) and 10 s (144 k-points) on 4 vCPUs (AMD EPYC).", "r²SCAN single point with band energies, 2 runs (10 atoms, 32 k-points): 7 s (bands at 4 k-points) and 14 s (bands at 63 k-points) on 4 vCPUs (AMD EPYC).", "r²SCAN+SOC single point with band energies (10 atoms, 32 k-points, with a search for the band edges over many further k-points): 12 s on 16 vCPUs (AMD EPYC).", "Together these used 9.1 vCPU-minutes.", "Of these, the runs added for a study of the band edges with spin–orbit coupling (methods run: r²SCAN, r²SCAN+SOC) used 5.7 vCPU-minutes.", "A calculation may also rest on runs that weren't added for it."]}}